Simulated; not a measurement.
{"formula": "Rb2PdC2", "space_group": "P-3m1", "property": "lattice thermal conductivity", "of": {"temperature_K": 300}, "method": {"name": "the phonons' Boltzmann equation with three-phonon, four-phonon and isotope scattering, and wave-like tunnelling between branches, on forces from r²SCAN", "program": "The DFT code, and phono3py 4.13, with our own scripts for the force constants, the four-phonon rates and the isotopes' scattering", "known_error": "In our test of r²SCAN near 300 K on 44 crystals that are bonded in three dimensions, it lay typically 13% above single crystals' measured values and 50% above polycrystals', and one in ten was off by a factor of 2. Our first tests had four-phonon rates from the quartic constants alone. With this record's method, on r²SCAN's or r²SCAN+rVV10's forces from the DFT code, 68 crystals' conductivities near 300 K lay a median of 12% above their measured values, and missed them by a factor of 1.3 on average. Most of those have no molecular ion."}, "notes": ["The conductivity is a mean over directions, for the perfect lattice as it is at 0 K, whether or not that survives to this temperature.", "The force constants were fitted to the forces in 114 randomly displaced supercells, with Born charges found by perturbation theory with r²SCAN.", "The strongest bonds set the cubic forces' share, which says little of a loosely held atom.", "The carriers' medians are weighted by the heat that each mode carries, and that of the free path needn't be the product of the other two. These medians follow whichever modes still carry the heat, so more scattering can raise them.", "The carriers' speed along a direction is only its part that way, and the figures that name no direction are of the mean.", "Branches are counted from the lowest at each wavevector.", "The phonons' mesh has 2,535 wavevectors, and a listed mode's share of the heat is that of all its equivalent wavevectors together. The modes nearest Γ also stand for the longer waves that the mesh misses, so their shares, and those of the lowest frequencies, depend on the mesh.", "Tunnelling between branches is in the conductivity, and is left out of the shares of the heat and of the medians.", "Wavevectors q are in the reciprocal axes of the conventional cell.", "The remaining notes are on the crystal's structure and ground state.", "In an intermetallic compound, boride, carbide or silicide of a transition metal, the gap in r²SCAN can be too wide as well as too narrow."], "values": {"conductivity_W_per_m_K": null, "conductivity_by_axis_W_per_m_K": {"a": 1.9, "b": 1.9, "c": null}, "isotopically_pure_conductivity_W_per_m_K": null, "conductivity_in_100_nm_grains_W_per_m_K": 5.7, "conductivity_by_axis_within_one_100_nm_grain_W_per_m_K": {"a": 1.5, "b": 1.5, "c": null}, "frequency_below_which_heat_is_carried_in_100_nm_grains_cm-1": {"50%": 102, "90%": 394}, "percent_of_heat_by_the_lowest_three_branches_in_100_nm_grains": 20, "lattice_thermal_diffusivity_mm2_per_s": null, "isochoric_heat_capacity_MJ_per_m3_K": 1.32, "heat_carriers": null, "heat_carriers_along_the_best_direction": null, "heat_carriers_along_the_worst_direction": {"median_speed_km_per_s": 1.3, "median_lifetime_ps": 7.9, "percent_of_heat_capacity_that_carries_half_the_heat": 1.7}, "frequency_below_which_heat_is_carried_cm-1": {"50%": 69, "90%": 372}, "percent_of_heat_by_frequency_cm-1": {"0 to 100": 54, "100 to 150": 15, "150 to 200": 9, "200 to 250": 5, "250 to 300": 5, "300 to 350": 0, "350 to 400": 5, "400 to 450": 4, "over 450": 2}, "percent_of_heat_by_branch": {"1": 5, "2": 5, "3": 12, "4": 22, "5": 7, "6": 2, "7 to 15": 47}, "modes_that_carry_the_most_heat": [{"branch": 3, "at": "q = (5/13, 3/13, 1/15)", "equivalent_wavevectors": 12, "frequency_cm-1": 55, "speed_km_per_s": 8.6, "lifetime_ps": 6.8, "percent_of_heat": 1.4}, {"branch": 3, "at": "q = (4/13, 4/13, 1/15)", "equivalent_wavevectors": 12, "frequency_cm-1": 55, "speed_km_per_s": 8.6, "lifetime_ps": 6.8, "percent_of_heat": 1.4}, {"branch": 4, "at": "q = (5/13, 1/13, 1/15)", "equivalent_wavevectors": 12, "frequency_cm-1": 57, "speed_km_per_s": 8.9, "lifetime_ps": 6.2, "percent_of_heat": 1.3}, {"branch": 4, "at": "q = (4/13, 1/13, 1/15)", "equivalent_wavevectors": 12, "frequency_cm-1": 58, "speed_km_per_s": 8.7, "lifetime_ps": 6.3, "percent_of_heat": 1.3}, {"branch": 4, "at": "q = (3/13, 3/13, 1/15)", "equivalent_wavevectors": 12, "frequency_cm-1": 57, "speed_km_per_s": 8.7, "lifetime_ps": 6.3, "percent_of_heat": 1.3}, {"branch": 4, "at": "q = (3/13, 2/13, 1/15)", "equivalent_wavevectors": 12, "frequency_cm-1": 58, "speed_km_per_s": 8.7, "lifetime_ps": 6.2, "percent_of_heat": 1.3}, {"branch": 4, "at": "q = (4/13, 2/13, 1/15)", "equivalent_wavevectors": 12, "frequency_cm-1": 57, "speed_km_per_s": 8.5, "lifetime_ps": 6.3, "percent_of_heat": 1.2}, {"branch": 4, "at": "q = (6/13, 1/13, 1/15)", "equivalent_wavevectors": 12, "frequency_cm-1": 57, "speed_km_per_s": 8.9, "lifetime_ps": 5.8, "percent_of_heat": 1.2}], "heat_capacity_weighted_anharmonic_linewidth_percent_of_frequency": 2.6, "cubic_forces_at_classical_thermal_displacements_percent_of_harmonic": 20, "four_phonon_percent_of_heat_carrying_phonons_scattering": null, "tunnelling_percent_of_conductivity": null}, "structure": {"cell": {"a": 5.386, "c": 5.267}, "sites": [["Rb", "2d", "1/3", "2/3", 0.2834], ["Pd", "1a", 0, 0, 0], ["C", "2c", 0, 0, 0.3801]], "relaxed_in": "r²SCAN", "starting_structure": "a measured one from the Crystallography Open Database"}, "ground_state": {"method": "r²SCAN", "program": "dft", "energy_above_hull_meV_per_atom": 0, "magnetic_order": "none"}, "notes_on_the_results": {"notes": ["The isotopes' scattering is by Tamura's formula, with each atom's density of modes from our own sum over 66,666 wavevectors, in place of phono3py's widths.", "The four-phonon rates are our own sum of the golden rule. Beside the quartic constants, their amplitude has the cubic ones in second order, which cancel much of the quartic term where stiff bonds swing.", "Resonances, which the three-phonon rates already count, are subtracted from the four-phonon ones, and a rate that then falls below zero is set to zero.", "The value along c isn't settled, since in the relaxation-time approximation it changes by 28% between a coarser mesh of phonons and this one.", "The bulk crystal's mean conductivity isn't settled, since in the relaxation-time approximation it changes by 21% between a coarser mesh of phonons and this one. That goes for the figures that rest on it too, and the value in grains and the shares of the heat are only rough.", "The conductivity would be 16% higher without four-phonon scattering, and 9% lower in the relaxation-time approximation.", "The grains' walls are taken to scatter every phonon. The conductivity in grains includes 0.22 W/(m K) of tunnelling, which was calculated again with the walls' scattering added to the modes' widths. The values by axis within one grain include tunnelling.", "Tunnelling isn't calculated again for the mean values without four-phonon scattering and with one isotope of each element, but is held at 0.21 W/(m K).", "By the fitted force constants, the lowest optical mode at Γ is 39 cm⁻¹, moving the atoms mostly along c, with 46% of its kinetic energy on Pd, 43% on Rb and 11% on C; and the lowest mode of the waves that double the cell, at M, is 28 cm⁻¹, moving the atoms mostly along c, with 79% of its kinetic energy on Pd and 18% on C. Under 40 cm⁻¹ the fit can be off by tens of cm⁻¹, and can hide a weak instability. A mode can be low because its atoms are heavy, so these shares needn't show which atom is held most loosely.", "A separate calculation of its harmonic spectrum, by frozen waves, found no imaginary mode at its own wavevectors."]}, "run_times": {"this_property": ["Drawing of randomly displaced supercells: 1 s on 4 vCPUs (AMD EPYC).", "r²SCAN single point, 90 runs: from 11 s (20 atoms, 12 k-points) to 23 s (30 atoms, 9 k-points) on 4 vCPUs (AMD EPYC), summing to 26 min.", "r²SCAN single point, 28 runs (30 atoms): from 7 s (12 k-points) to 18 s (3×3×3 k-mesh) on 16 vCPUs (AMD EPYC), summing to 4.9 min.", "r²SCAN DFPT permittivity and Born charges with their ground state (5 atoms, 5×5×5 k-mesh, 8×8×8 k-mesh for the density and further k-points of its own for the field's response): 55 s on 4 vCPUs (AMD EPYC).", "phono3py and our own script, phonon Boltzmann transport with three-phonon scattering and randomly sampled four-phonon processes, after a fit of force constants to given forces (5 atoms, 2,535 three-phonon q-points): 18 min on 16 vCPUs (AMD EPYC).", "Together these used 7.9 vCPU-hours."]}}